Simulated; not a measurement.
{"formula": "Ba4Ag4Si2Te9", "space_group": "Pbam", "property": "spin–orbit splittings at the band edges", "method": {"name": "r²SCAN with spin–orbit coupling", "program": "dft", "known_error": "In our tests on 11 semiconductors with no atom heavier than tellurium, r²SCAN's split-off energies were typically 5% under the measured ones (in Carrier and Wei, arXiv:cond-mat/0403409), while its gaps are usually too narrow, and its spin splittings have had only one test against measurement (Sakano et al., arXiv:1205.3005)."}, "notes": ["The bands, and so the gap, were made self-consistent with spin–orbit coupling, with no atom moved.", "The crystal has an inversion, which with time reversal keeps every level twofold, so no band's spins are split.", "Coordinates of k are in the reciprocal axes of the conventional cell.", "The remaining notes are on the crystal's structure and ground state.", "r²SCAN+rVV10 puts Cu's and Ag's filled d levels too high, so such a compound's gap is typically 0.6 to 1.1 eV too narrow, and can close."], "structure": {"cell": {"a": 8.658, "b": 13.598, "c": 10.249}, "sites": [["Ag", "4e", 0, 0, 0.1386], ["Ag", "4g", 0.2333, 0.1212, 0], ["Ba", "8i", 0.1186, 0.3246, 0.2407], ["Si", "4h", 0.078, 0.07, 0.5], ["Te", "2c", 0, 0.5, 0], ["Te", "4g", 0.0835, 0.8129, 0], ["Te", "4h", 0.0979, 0.785, 0.5], ["Te", "8i", 0.2448, 0.0632, 0.298]], "relaxed_in": "r²SCAN+rVV10", "starting_structure": "a calculated one from the Open Quantum Materials Database"}, "values": {"r²SCAN_gap_without_the_coupling_eV": 0.63, "r²SCAN_gap_with_the_coupling_eV": 0.61, "valence_top_at": "zone-boundary point k = (0, 0, 0.5)", "conduction_bottom_at": "near k = (0.25, 0, 0)", "valence_spin_splitting_meV": 0, "valence_spin_splitting_coefficient_α_eV_Å": 0, "conduction_spin_splitting_meV": 0, "conduction_spin_splitting_coefficient_α_eV_Å": 0}, "ground_state": {"method": "r²SCAN+rVV10", "program": "dft", "energy_above_hull_meV_per_atom": 0, "magnetic_order": "none"}, "notes_on_the_results": {"notes": ["Without the coupling, neither edge is a threefold level that lies clear of the other bands, so no split-off energy is given."]}, "run_times": {"this_property": ["r²SCAN single point (38 atoms, 8 k-points): 37 s on 4 vCPUs (AMD EPYC).", "r²SCAN single point (38 atoms, 36 k-points): 23 s on 16 vCPUs (AMD EPYC).", "r²SCAN single point with band energies, 2 runs (38 atoms, 24 k-points): 41 s (bands at 15 k-points) and 66 s (bands at 44 k-points) on 16 vCPUs (AMD EPYC).", "r²SCAN+SOC single point with band energies (38 atoms, 18 k-points, with a search for the band edges over many further k-points): 2.1 min on 16 vCPUs (AMD EPYC).", "Together these used 72 vCPU-minutes."]}}